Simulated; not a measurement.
{"formula": "SrCuTeF", "space_group": "P4/nmm", "property": "point defect", "of": {"defect": "interstitial H"}, "method": {"name": "r²SCAN supercell at one k-point, searched from several starting structures in PBEsol, corrected for its size, and set against HSE06's band edges", "program": "VASP 6.6.1, with our DFT code for the band edges and the permittivity, and pydefect 0.10.1 for the correction", "known_error": "Hydrogen's levels were 0.07 eV from measured ones on average in eight semiconductors; formation energies were 0.5 eV off for Schottky and Frenkel pairs, nearly all in halides, and a like calculation of neutral oxygen vacancies was 0.8 eV off."}, "notes": ["Charges from +1 to −1 were calculated, in a supercell of 48 atoms whose images lie 9.5 Å apart. There, at one mean-value k-point, away from Γ, VASP relaxed twelve defect structures with PBEsol, and then, with r²SCAN, the best at each charge that the defect held. A relaxation stops, often at its first step in the second functional, once it is predicted to gain under 4 meV more in the first or 8 meV in the second, and that gain is counted. One that runs out of steps may have up to 50 meV left. The size correction (after Kumagai and Oba) uses a static permittivity of 12.1 to 13.1 by axis.", "H₂ is taken as no richer than at 1000 K and 1 bar, and all else is at 0 K. Steam and hydrogen's other gaseous compounds are counted only as solids at 0 K, so in a crystal that hydrogen reduces easily the true formation energy is higher.", "Only its likeliest places were calculated, so a lower one may have been missed. Only the nearest neighbours are listed, so longer bonds may be left out. HSE06 often makes so wide a gap too narrow, by a few tenths of an eV or, in the widest, by over 2 eV, so levels may lie further from one edge or both than is given, and one just inside the true gap may be missed. The edges' error also passes into the formation energies of charged states, and of those with a shallow or localised carrier.", "The remaining notes are on the crystal's structure and ground state.", "r²SCAN puts Cu's and Ag's filled d levels too high, so such a compound's gap is typically 0.6 to 1.1 eV too narrow, and can close.", "With spin–orbit coupling a gap in r²SCAN is usually too narrow, so it needn't be nearer the real one than the gap without."], "caution": "Some of these results are doubtful; see the notes after them.", "values": {"host_band_gap_eV": 2.54, "stable_charges": [1, 0, -1], "transition_levels": [{"charges": "+1/0", "above_valence_band_eV": 0.62, "below_conduction_band_eV": 1.92}, {"charges": "0/-1", "above_valence_band_eV": 0.88, "below_conduction_band_eV": 1.67}], "formation_energy_with_fermi_level_at_valence_band_top_eV": {"+1": 1.49, "0": 2.11, "-1": 2.99}, "formation_energy_with_fermi_level_in_mid_gap_eV": 1.72, "growth_for_these_energies": {"favours_the_defect": "most", "chemical_potentials_from_elements_at_0_K_eV": {"H": -0.71}, "in_equilibrium_with": ["H₂ gas at 1000 K and 1 bar"]}, "unpaired_electrons": {"+1": 0, "0": 1, "-1": 0}, "capture_of_a_carrier": {"charge_before": 0, "captures": "electron", "zero_phonon_line_eV": 1.67, "relaxation_energy_eV": 0.37, "mean_phonon_energy_meV": 68, "huang_rhys_factor": null, "classical_barrier_to_nonradiative_capture_eV": 1.15, "emission_peak_if_radiative_eV": 1.3, "emission_width_at_300_K_eV": 0.4}}, "structure": {"origin_choice": 2, "cell": {"a": 4.24, "c": 9.206}, "sites": [["Sr", "2c", 0.25, 0.25, 0.3542], ["Cu", "2a", 0.75, 0.25, 0], ["Te", "2c", 0.25, 0.25, 0.8262], ["F", "2b", 0.75, 0.25, 0.5]], "relaxed_in": "r²SCAN", "starting_structure": "a calculated one from the Materials Project"}, "ground_state": {"method": "r²SCAN", "program": "our DFT code", "energy_above_hull_meV_per_atom": 11, "magnetic_order": "none"}, "notes_on_the_results": {"notes": ["Aligned by the mean electrostatic potential, HSE06's valence-band top lies 0.51 eV below r²SCAN's, and its conduction-band bottom 0.20 eV above r²SCAN's, whose gap is 1.84 eV with the supercell's settings. These values leave out spin–orbit coupling, which narrows the ground state's gap by 0.15 eV. Unless it is said below, a deep level stays put while those edges move, so its depth changes by that edge's shift.", "At a charge of +1, it has 1 Te at 1.77 Å and 1 Cu at 2.05 Å, and 2 Cu atoms have moved 0.6 to 0.7 Å away from it. At a charge of 0, with one unpaired electron and 53% of the atoms' spin on two Cu and one H, it has 3 Cu at 1.65 to 2.21 Å and 1 Sr at 2.32 Å, and 2 Cu atoms have moved 0.7 Å towards it. At a charge of −1, it has 2 Cu at 1.60 Å and 1 Sr at 2.12 Å, and 2 Cu atoms have moved 1.0 Å towards it.", "At a charge of 0 the defect can capture an electron from the conduction-band bottom, which frees 1.67 eV. The atoms then move, by 4.7 amu^½ Å in mass-weighted distance, and give 0.37 eV to phonons, so the emission peaks at 1.30 eV. Of that relaxation, 0.14 eV is the correction for the cell's size, mostly for the ions' polarisation beyond it. The motion and its forces are only those within the cell. By the forces that set off that motion, the phonons' mean energy is 68 meV, and so the Huang–Rhys factor is 5.4. That makes the band 0.37 eV wide at half its height in the cold, and 0.40 eV at 300 K. The two states' parabolas cross 1.1 eV up, which is the classical barrier to capture without light. Any error in HSE06's gap passes into these energies. Stiff modes rule the phonons' mean energy, and far softer ones the atoms' motion, so that Huang–Rhys factor can't be trusted. In our tests in GaN, this method's emission peaks were 0.15 to 0.9 eV too low."]}, "run_times": {"this_property": ["Our DFT code, r²SCAN single point (8 atoms, 64 k-points): 6 s on 4 vCPUs (AMD EPYC).", "Our DFT code, HSE06 single point (8 atoms, 64 k-points): 17 s on 16 vCPUs (AMD EPYC).", "Our DFT code, r²SCAN single point with band energies (8 atoms, 128 k-points, bands at 4 k-points): 9 s on 4 vCPUs (AMD EPYC).", "Our DFT code, r²SCAN DFPT Γ-point phonons, permittivity and Born charges with their ground state (8 atoms, 100 k-points, further k-points of its own for the field's response): 28 s on 16 vCPUs (AMD EPYC).", "pydefect, finite-size charge corrections, 19 runs: 2 to 5 s each on 4 vCPUs (AMD EPYC), summing to 61 s.", "Its runs, timed or not, include those on the perfect crystal, and any on an element, but not those behind its hull of competing phases."]}}